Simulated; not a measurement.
{"formula": "NaMg3(HAsO4)2(AsO4)", "space_group": "C2/c", "property": "orbital make-up of the electronic states", "method": {"name": "r²SCAN, with Löwdin's projections of the states", "program": "our DFT code", "known_error": "In our tests on 61 crystals, our DFT code and VASP agreed within 0.05 eV on a centre and 1 point on a share nine times in ten, but another choice of orbitals often changes a share by 10 to 60% of itself, and typically moves a centre by 0.1 eV, or by 0.3 for an early metal's d and 0.7 for a metal's p."}, "notes": ["Our DFT code projects the states on free atoms' orbitals, made orthogonal by Löwdin's method, and our own script averages over energy, so counts and shares are approximate.", "A shell's centre is the mean energy of the middle 80% of its filled states, over all its element's atoms, and its marks are the means around their 10% and 90% points. Its count includes its share of the bonds, so a formally empty shell has one too.", "What a shell has below the lowest energy that is counted, as in the 2s bands of N, O and F, is left out, so its count can be short.", "Energies are from the valence-band top, and states are counted down to −12 eV, or −17 for As 4s. A shell may have gaps between its marks, so its centre is a mean and needn't be a level. Weight in a distant band can pull a mark far out, and the centre too.", "The shares of the highest filled and the lowest empty state are means over any states that are degenerate with them. Those within 0.3 eV can differ, since a flatter band nearby can outweigh that state.", "The remaining notes are on the crystal's structure and ground state.", "The gap in r²SCAN is typically 20 to 30% too narrow, by our tests."], "caution": "Some of these results are doubtful; see the notes after them.", "structure": {"cell": {"a": 11.958, "b": 12.318, "c": 6.752, "beta": 112.6}, "sites": [["Na", "4e", 0, 0.0275, 0.25], ["Mg", "4e", 0, 0.7233, 0.25], ["Mg", "8f", 0.2079, 0.1609, 0.6184], ["H", "8f", 0.1131, 0.5082, 0.305], ["As", "4e", 0, 0.3134, 0.25], ["As", "8f", 0.218, 0.1149, 0.1113], ["O", "8f", 0.0346, 0.2351, 0.4733], ["O", "8f", 0.1172, 0.3958, 0.2714], ["O", "8f", 0.1292, 0.4071, 0.8343], ["O", "8f", 0.1477, 0.0045, 0.5917], ["O", "8f", 0.155, 0.1789, 0.8744], ["O", "8f", 0.2124, 0.1862, 0.3175]], "relaxed_in": "r²SCAN", "starting_structure": "a calculated one from the Materials Cloud three-dimensional crystals database, as copied in the data set Massive Atomic Diversity"}, "values": {"filled_shells": {"H 1s": {"electrons_per_atom": 0.4, "centre_eV": -6.73, "lower_mark_eV": -8.8, "upper_mark_eV": -3.8}, "As 4s": {"electrons_per_atom": 0.5, "centre_eV": -8.41, "lower_mark_eV": -8.9, "upper_mark_eV": -6.9}, "As 4p": {"electrons_per_atom": 1.2, "centre_eV": -4.54, "lower_mark_eV": -6.1, "upper_mark_eV": -2.7}, "O 2p": {"electrons_per_atom": 5.1, "centre_eV": -2.29, "lower_mark_eV": -5.9, "upper_mark_eV": -0.4}}, "shares_within_0.3_eV_of_the_valence_band_top_percent": {"O 2p": 98, "the rest": 1}, "shares_within_0.3_eV_of_the_conduction_band_bottom_percent": {"As 4s": 20, "O 2p": 17, "H 1s": 4, "the rest": 58}, "shares_of_the_highest_filled_state_percent": {"O 2p": 98, "the rest": 1}, "shares_of_the_lowest_empty_state_percent": {"As 4s": 20, "O 2p": 14, "H 1s": 4, "the rest": 62}}, "ground_state": {"method": "r²SCAN", "program": "our DFT code", "energy_above_hull_meV_per_atom": 0, "magnetic_order": "none"}, "notes_on_the_results": {"notes": ["The rest of the states lies in shells that aren't named, such as most elements' outer s, or in no orbital, as between the atoms. At the conduction-band bottom it is so large that the named shells are a poor description. Most metals' empty p shells aren't projected on, so their neighbours' counts and shares take in part of that weight."]}, "run_times": {"this_property": ["Our DFT code, r²SCAN single point with density of states (42 atoms, 36 k-points, 441-point k-mesh for the density of states): 85 s on 16 vCPUs (AMD EPYC)."]}}